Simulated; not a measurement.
{"formula": "C18H8S6", "space_group": "P2_1/c", "property": "refractive index and optical absorption", "method": {"name": "r²SCAN+rVV10 by independent particles, moved to HSE06's gap, without excitons, local fields, phonons or spin–orbit coupling", "program": "dft", "known_error": "In our tests on three crystals of molecules or rare-gas atoms the refractive index was 6 to 9% too high, partly because their relaxed cells are denser than the measured ones."}, "notes": ["Local fields, which are strong in a molecule or a molecular ion, would lower the index most along its bonds, and can halve the birefringence.", "The onsets rest on HSE06's gap, which is too narrow in such crystals, and leave out excitons, which lower a real edge and so take back much of that error, or reverse it. In our two tests, that gap lay 0.3 and 0.4 eV above the measured edge of absorption.", "Coordinates of k are in the reciprocal axes of the conventional cell."], "caution": "The crystal's structure or ground state is in some doubt; see the notes after the results.", "structure": {"cell": {"a": 6.167, "b": 4.706, "c": 27.428, "beta": 97.81}, "sites": [["C", "4e", 0.029, 0.1312, 0.3047], ["C", "4e", 0.0595, 0.5731, 0.8427], ["C", "4e", 0.1024, 0.5772, 0.4104], ["C", "4e", 0.121, 0.1171, 0.9496], ["C", "4e", 0.2112, 0.1538, 0.2816], ["C", "4e", 0.2668, 0.6992, 0.8491], ["C", "4e", 0.2926, 0.6043, 0.3882], ["C", "4e", 0.3269, 0.2387, 0.9582], ["C", "4e", 0.3998, 0.0613, 0.4959], ["H", "4e", -0.0081, 0.1705, 0.971], ["H", "4e", 0.1168, 0.7579, 0.2051], ["H", "4e", 0.2356, 0.2076, 0.7516], ["H", "4e", 0.2789, 0.0097, 0.52], ["S", "4e", 0.1073, 0.2043, 0.6164], ["S", "4e", 0.421, 0.5685, 0.8062], ["S", "4e", 0.4966, 0.112, 0.9168]], "relaxed_in": "r²SCAN+rVV10", "starting_structure": "a measured one from the Crystallography Open Database"}, "values": {"refractive_index_at_long_wavelengths": 2.34, "electronic_permittivity": 5.49, "refractive_index_at_589_nm": 3.4, "refractive_index_at_589_nm_by_polarisation": {"at 24° from a": 2.38, "along b": 3.81, "at 32° from c": 4.0}, "birefringence_at_long_wavelengths": 0.235, "birefringence_at_589_nm": 1.622, "abbe_number": null, "onset_of_direct_absorption_at_1_per_μm_eV": 2.22, "onset_above_band_gap_eV": 0.01, "onset_of_direct_absorption_at_10_per_μm_eV": 2.22, "direct_absorption_at_589_nm_per_μm": 0, "efficiency_of_an_ideal_solar_cell_0.5_μm_thick_by_direct_absorption_percent": 14.4}, "ground_state": {"method": "r²SCAN+rVV10", "program": "dft", "energy_above_hull_meV_per_atom": 227, "magnetic_order": "none"}, "notes_on_the_results": {"notes": ["Every transition is moved up by 0.48 eV, which makes the least direct gap 2.22 eV, as in HSE06. That is also its band gap, to within 0.02 eV.", "The transition across r²SCAN+rVV10's least direct gap, at a point near k = (0.5, 0.45, 0), is allowed: its Kane energy 2|p|²/m is 2.34 eV, as a mean over polarisations. Several states lie at each end, and the Kane energy is summed over those at one end.", "Some polarisation reaches 1 per μm at 2.22 eV, but from 2.70 to 2.96 eV none does, and only at 3.18 eV do they all. The first polarisation lies along b and the last along c, 90° apart. In between, the strongest absorption falls back to 0.00 per μm, at 2.78 eV.", "Up to 9 eV, the mean ε₂, smoothed by 0.1 eV, has 7 peaks, of which the lowest in energy and the most prominent are 18 at 2.4 eV, 3.7 at 4.4 eV, 3.7 at 7.0 eV and 3.8 at 8.3 eV.", "The mean index doesn't rise from 656 nm to 486, where it is 2.89 and 1.78, so it has no Abbe number.", "The mean indices, the absorption, its onsets and the efficiency are from n and k averaged over the three principal polarisations, whose permittivities are the eigenvalues of the complex tensor. The electronic permittivity is the mean of those eigenvalues in the static limit, and so needn't be the mean index squared.", "Sunlight (AM1.5G) offers 10.5 mA/cm² above the band gap of 2.21 eV, of which a film 500 nm thick on a mirror, with no reflection at its front, absorbs 8.2. With only the radiative loss of a perfect absorber with that gap, a film's efficiency would be 14.4%.", "At photon energies where a polarisation has a negative ε₁ and an ε₂ under 0.05, it reflects light and hardly absorbs it, so its k counts as zero in the absorption, the onsets and the efficiency. That holds for a uniform film, and for these smeared lines, which have no far tails. Lines with tails could absorb much of that light, and so could a film of very fine grains, unless all three ε₁ are negative. Counting that k would raise the efficiency from 14.4 to 18.0%.", "The remaining notes are on the crystal's structure and ground state.", "In our tests on crystals of molecules, so narrow a gap in r²SCAN+rVV10 was typically 25 to 40% narrower than HSE06's, which may itself be too narrow."]}, "run_times": {"this_property": ["HSE06 single point with band energies (64 atoms, 18 k-points, bands at 9 k-points): 91 s on 32 vCPUs (Intel Xeon).", "r²SCAN+rVV10 single point with independent-particle optics (64 atoms, 24 k-points, 12-point k-mesh for the optics, 292 bands, k·p interpolation between the k-points): 86 s on 16 vCPUs (Intel Xeon).", "r²SCAN+rVV10 single point with independent-particle optics (64 atoms, 24 k-points, 1 k-point for the optics, 87 empty bands): 38 s on 16 vCPUs (Intel Xeon).", "Together these used 82 vCPU-minutes."]}}